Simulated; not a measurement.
{"formula": "Al2TiO5", "space_group": "Cmcm", "property": "spin–orbit splittings at the band edges", "method": {"name": "r²SCAN with spin–orbit coupling", "program": "dft", "known_error": "In our tests on 11 semiconductors with no atom heavier than tellurium, r²SCAN's split-off energies were typically 5% under the measured ones (in Carrier and Wei, arXiv:cond-mat/0403409), while its gaps are usually too narrow, and its spin splittings have had only one test against measurement (Sakano et al., arXiv:1205.3005)."}, "notes": ["The bands, and so the gap, were made self-consistent with spin–orbit coupling, with no atom moved.", "The crystal has an inversion, which with time reversal keeps every level twofold, so no band's spins are split.", "Coordinates of k are in the reciprocal axes of the conventional cell.", "The remaining notes are on the crystal's structure and ground state.", "In a wide-gap oxide of Ti, V, Nb, Ta, Mo or W, the gap in r²SCAN is typically 0 to 15% below the measured edge of absorption, by our tests."], "structure": {"cell": {"a": 3.592, "b": 9.346, "c": 9.67}, "sites": [["Al", "8f", 0, 0.1405, 0.0557], ["Ti", "4c", 0, 0.8159, 0.25], ["O", "4c", 0, 0.2359, 0.25], ["O", "8f", 0, 0.0445, 0.617], ["O", "8f", 0, 0.3125, 0.5665]], "relaxed_in": "r²SCAN", "starting_structure": "a calculated one from the Materials Project"}, "values": {"r²SCAN_gap_without_the_coupling_eV": 3.47, "r²SCAN_gap_with_the_coupling_eV": 3.47, "valence_top_at": "Γ", "conduction_bottom_at": "zone-boundary point k = (0, 1, 0)", "valence_spin_splitting_meV": 0, "valence_spin_splitting_coefficient_α_eV_Å": 0, "conduction_spin_splitting_meV": 0, "conduction_spin_splitting_coefficient_α_eV_Å": 0}, "ground_state": {"method": "r²SCAN", "program": "dft", "energy_above_hull_meV_per_atom": 22, "magnetic_order": "none"}, "notes_on_the_results": {"notes": ["Without the coupling, neither edge is a threefold level that lies clear of the other bands, so no split-off energy is given."]}, "run_times": {"this_property": ["r²SCAN+SOC single point with band energies (16 atoms, 80 k-points, with a search for the band edges): 1.8 min on 16 vCPUs (AMD EPYC)."]}}